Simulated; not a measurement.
{"formula": "BaYMn2O5", "space_group": "P4/mmm", "property": "vacancy", "of": {"defect": "Y vacancy", "charge": 0}, "method": {"name": "r²SCAN+U (U = 1.7 eV on Mn) supercell, relaxed in a fixed cell", "program": "dft", "known_error": ""}, "notes": ["It is in an antiferromagnetic supercell of 72 atoms that repeats every 10.9 Å.", "No start put an electron or a hole on a chosen atom, so a lower state in which one is trapped may have been missed.", "In the compound the chemical potential of Y is at most its element's, and wherever it is lower, the vacancy costs less by as much.", "The remaining notes are on the crystal's structure and ground state.", "A measured crystal that otherwise matches it is reported with a distortion to a lower symmetry, which the calculated one lacks.", "r²SCAN+U can choose the wrong magnetic order, or give one to a crystal that really has none."], "caution": "Some of these results are doubtful; see the notes after them.", "structure": {"cell": {"a": 3.933, "c": 7.602}, "sites": [["Ba", "1a", 0, 0, 0], ["Y", "1b", 0, 0, 0.5], ["Mn", "2h", 0.5, 0.5, 0.2679], ["O", "1c", 0.5, 0.5, 0], ["O", "4i", 0, 0.5, 0.3153]], "relaxed_in": "r²SCAN+U (U = 1.7 eV on Mn)", "starting_structure": "a calculated one from the Materials Project"}, "values": {"formation_energy_with_its_atom_put_in_its_element_eV": 8.32, "the_same_with_no_atom_moved_eV": 10.79, "element_as": "hcp Y (space group P6_3/mmc, ferromagnetic in r²SCAN, unlike the real metal; the moments lower that metal by about 40 meV per Y atom)", "change_of_net_moment_muB": 0.0}, "ground_state": {"method": "r²SCAN+U", "program": "dft", "energy_above_hull_meV_per_atom": 0, "magnetic_order": "antiferromagnetic", "kind_of_order_is_decided_in_this_method": false}, "notes_on_the_results": {"notes": ["The energy with no atom moved is rough, since it adds the gain by relaxing as found on the relaxation's coarser k-points.", "Relaxing moves the nearest atoms: 8 O by 0.24 Å outwards.", "The final run's finer k-points raised the vacancy's energy by 0.23 eV, which is included. A learned potential (PET-OMat) gave DFT its first guess. It finds the crystal itself ready to distort, which may be its own error, so it didn't look for other minima, and one may be lower.", "The remaining notes are on the crystal's structure and ground state.", "The Mn ions lie on a symmetry axis and, by a rough count from the net moment, may have their d level partly filled, and no run started from a Jahn–Teller distortion that alternates from ion to ion. So r²SCAN+U could have missed a gap that needs such a distortion, or an order of the orbitals or charges.", "The crystal comes out as a metal with its U, which suits insulators: a U favours moments, and an order of charges or orbitals that would open a gap can be missed."]}, "run_times": {"this_property": ["The learned potential PET-OMat, relaxations of a supercell with a vacancy (71 atoms, 1 defect position): 38 s on 16 vCPUs (AMD EPYC).", "r²SCAN+U relaxation in a fixed cell, 2 runs (16 k-points, spin-polarised): 45 s (72 atoms, 4 steps) and 57 s (71 atoms, 5 steps) on 16 vCPUs (AMD EPYC).", "r²SCAN+U single point, 3 runs (spin-polarised): from 13 s (9 atoms, 1,152 k-points) to 3.5 min (71 atoms, 144 k-points) on 16 vCPUs (AMD EPYC), summing to 4.3 min.", "r²SCAN+U single point (9 atoms, 128 k-points, spin-polarised): 14 s on 4 vCPUs (AMD EPYC).", "Together these used 1.8 vCPU-hours.", "Its runs, timed or not, include those on the perfect crystal, but not any shared ones behind its element's energy."]}}